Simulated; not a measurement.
{"material": "amorphous Hf₂La₂O₇ on GaAs", "family": "amorphous insulators on silicon, germanium and other cubic channels", "design": {"channel": "GaAs", "host": "Hf", "guest": "La", "share": 0.5, "nitrogen": 0}, "what": "one periodic stack of amorphous Hf₂La₂O₇ and GaAs(001), with two interfaces", "formula": "Ga48Hf22La22As40O89", "method": "A stack is periodic, with two abrupt interfaces on GaAs(001), and has no native oxide, interlayer, hydrogen or fixed charge. Both of the channel's faces end in Ga. The insulator has just enough extra anions to take the electrons of the faces' cut bonds. The insulator was melted and quenched between the faces by the learned potential PET-MAD, with every mass set to 25 u, under restraints that keep the channel whole, its back bonds free of anions, the anions apart and the film unpolarised. Then r²SCAN relaxed it for up to about eight steps at one k-point, with the channel's inner planes held, and lined up the two sides by the potentials at their atoms. The insulator's edges are medians over 6 cells of the glass alone, which PET-MAD quenched and r²SCAN relaxed. They are from PBE0 with 1/ε∞ of exact exchange, in one snapshot of PET-MAD's zero-point and 300 K vibrations. The channel's edges are HSE06's at r²SCAN's lattice, with the valence edge raised as spin–orbit coupling raises r²SCAN's. The code is our DFT code, but for the channel's lattice and spin–orbit shift and the glass's ε∞, which are VASP's.", "check_against_measurements": {"summary": "This method failed its check, against internal photoemission from one group on 12 channels and photoemission from seven groups on silicon. Between channels, a change in the insulator's conduction edge over the channel's valence edge was 0.68 eV off (root mean square), where 0.5 was allowed and predicting no change gives 0.70. A change of insulator was 0.69 eV off for electrons, against 0.64, and 0.87 for holes, against 0.92. Without silica, both were about twice as far off as predicting no change. Against internal photoemission, the conduction edges of insulators other than silica lay 0.5 eV too low on silicon, on average, and 0.5 eV too high on germanium. Barriers for holes were 0.7 eV too high on average, and Al₂O₃'s and HfO₂'s on silicon 0.9 to 2.3 eV too high. Nine of the alloy channels weren't compared, SiGe among them. The channel's gap, which the barrier for electrons subtracts, is unchecked, as are the density, the permittivity and the bonds.", "properties": {}}, "caveats": ["The potential feels no long-range field, and it sets where the ions near the interface end up, and so the interface's dipole. Melting eight pairs again in r²SCAN moved their mean barriers by up to 0.7 eV, and the standard errors leave that out.", "A stack has a gap if r²SCAN gives it over 0.3 eV at its one k-point. The others are averaged in, and the mean is unsound if they are the majority.", "By our own rule, a cell is partly crystallised if its cations' strongest Bragg peak is over half a perfect crystal's. Glassy ones have 0.15 to 0.4 of it, and some lie between.", "The hybrid's gaps of these glasses can miss those of real films by about 2 eV either way. Silica's is 9.9 eV against a measured 8.9 (Afanas'ev and Stesmans, 2000)."], "against_photoemission": "This very pair wasn't compared. In the check's AlLaO₃ on GaAs, the insulator's conduction edge over the channel's valence edge is 0.48 eV above one group's measured value, and the barrier for holes is 0.13 eV below what follows from that group's gap of the insulator. This design may miss by another amount.", "this_stack": {"electron_barrier_ev": 2.078, "hole_barrier_ev": 2.458, "r2scan_gap_at_one_k_point_ev": 1.887}, "mean_of_all_stacks": {"electron_barrier_ev": 1.934, "hole_barrier_ev": 2.599, "percent_with_a_gap": 100.0}, "partly_crystallised": false, "strongest_bragg_peak_of_the_cations": 0.185, "mean_atom_of_the_channel_faces": {"bonds_to_insulator_anions": 2.062, "bonds_to_insulator_cations": 0.0, "bonds_along_the_face": 0.0, "share_with_under_four_bonds": 0.0}, "largest_force_left_ev_angstrom": 0.038, "quench_ps": 13.8, "structure_from_learned_potential": {"lattice_angstrom": [[11.336, 0.0, 0.0], [0.0, 11.336, 0.0], [0.0, 0.0, 32.579]], "sites_fractional": [["Ga", 0.9925, 0.9724, 0.4393], ["Ga", 0.2755, 0.2758, 0.438], ["Ga", 0.0178, 0.5347, 0.4397], ["Ga", 0.2365, 0.7449, 0.4296], ["Ga", 0.5108, 0.0045, 0.4291], ["Ga", 0.7277, 0.2415, 0.4366], ["Ga", 0.4873, 0.4931, 0.4367], ["Ga", 0.7662, 0.7593, 0.4348], ["As", 0.1224, 0.379, 0.3981], ["As", 0.3708, 0.1279, 0.3917], ["As", 0.1254, 0.8817, 0.3889], ["As", 0.3721, 0.6207, 0.3903], ["As", 0.6251, 0.3823, 0.3929], ["As", 0.8808, 0.1267, 0.3989], ["As", 0.6255, 0.8652, 0.3913], ["As", 0.8775, 0.6243, 0.3906], ["Ga", 0.001, 0.2507, 0.3515], ["Ga", 0.2511, 0.0036, 0.3466], ["Ga", 0.9997, 0.7507, 0.3471], ["Ga", 0.2452, 0.4962, 0.3486], ["Ga", 0.5011, 0.2513, 0.3483], ["Ga", 0.7538, 0.0023, 0.3505], ["Ga", 0.4976, 0.7458, 0.3475], ["Ga", 0.7522, 0.5021, 0.3477], ["As", 0.125, 0.125, 0.3045], ["As", 0.375, 0.375, 0.3045], ["As", 0.125, 0.625, 0.3045], ["As", 0.375, 0.875, 0.3045], ["As", 0.625, 0.125, 0.3045], ["As", 0.875, 0.375, 0.3045], ["As", 0.625, 0.625, 0.3045], ["As", 0.875, 0.875, 0.3045], ["Ga", 0.0, 0.0, 0.261], ["Ga", 0.25, 0.25, 0.261], ["Ga", 0.0, 0.5, 0.261], ["Ga", 0.25, 0.75, 0.261], ["Ga", 0.5, 0.0, 0.261], ["Ga", 0.75, 0.25, 0.261], ["Ga", 0.5, 0.5, 0.261], ["Ga", 0.75, 0.75, 0.261], ["As", 0.125, 0.375, 0.2175], ["As", 0.375, 0.125, 0.2175], ["As", 0.125, 0.875, 0.2175], ["As", 0.375, 0.625, 0.2175], ["As", 0.625, 0.375, 0.2175], ["As", 0.875, 0.125, 0.2175], ["As", 0.625, 0.875, 0.2175], ["As", 0.875, 0.625, 0.2175], ["Ga", 0.0, 0.25, 0.174], ["Ga", 0.25, 0.0, 0.174], ["Ga", 0.0, 0.75, 0.174], ["Ga", 0.25, 0.5, 0.174], ["Ga", 0.5, 0.25, 0.174], ["Ga", 0.75, 0.0, 0.174], ["Ga", 0.5, 0.75, 0.174], ["Ga", 0.75, 0.5, 0.174], ["As", 0.125, 0.125, 0.1305], ["As", 0.375, 0.375, 0.1305], ["As", 0.125, 0.625, 0.1305], ["As", 0.375, 0.875, 0.1305], ["As", 0.625, 0.125, 0.1305], ["As", 0.875, 0.375, 0.1305], ["As", 0.625, 0.625, 0.1305], ["As", 0.875, 0.875, 0.1305], ["Ga", 0.001, 0.998, 0.0878], ["Ga", 0.2524, 0.2517, 0.0863], ["Ga", 0.9963, 0.504, 0.0881], ["Ga", 0.2511, 0.7482, 0.088], ["Ga", 0.5043, 1.0, 0.0851], ["Ga", 0.7527, 0.2465, 0.087], ["Ga", 0.5023, 0.4967, 0.0863], ["Ga", 0.7538, 0.7459, 0.0854], ["As", 0.1307, 0.3931, 0.0456], ["As", 0.382, 0.1343, 0.0415], ["As", 0.1287, 0.8752, 0.045], ["As", 0.373, 0.6212, 0.0438], ["As", 0.6304, 0.372, 0.042], ["As", 0.8822, 0.1242, 0.0446], ["As", 0.6452, 0.8805, 0.0411], ["As", 0.8794, 0.6166, 0.0379], ["Ga", 0.0002, 0.2718, 0.0072], ["Ga", 0.2729, 0.9865, 0.0049], ["Ga", 0.0275, 0.7386, 0.9996], ["Ga", 0.2284, 0.529, 0.9963], ["Ga", 0.5281, 0.2358, 0.9959], ["Ga", 0.7617, 0.0312, 0.9892], ["Ga", 0.4906, 0.7662, 0.0088], ["Ga", 0.774, 0.4566, 0.9943], ["O", 0.3789, 0.612, 0.8915], ["O", 0.198, 0.43, 0.528], ["O", 0.8352, 0.7733, 0.8873], ["O", 0.704, 0.2768, 0.4932], ["La", 0.7756, 0.9627, 0.592], ["O", 0.1258, 0.6658, 0.5469], ["Hf", 0.079, 0.4953, 0.5684], ["O", 0.0754, 0.359, 0.6095], ["O", 0.0688, 0.9517, 0.489], ["O", 0.6304, 0.1185, 0.9794], ["Hf", 0.0849, 0.7221, 0.7826], ["O", 0.825, 0.0902, 0.7177], ["La", 0.9642, 0.7553, 0.5102], ["O", 0.4552, 0.4389, 0.5457], ["O", 0.9802, 0.8787, 0.7922], ["O", 0.5182, 0.7056, 0.9553], ["O", 0.46, 0.1709, 0.5421], ["O", 0.3833, 0.874, 0.9886], ["La", 0.578, 0.0863, 0.9088], ["Hf", 0.0061, 0.0324, 0.8234], ["O", 0.1245, 0.7141, 0.7117], ["O", 0.7062, 0.5266, 0.9495], ["O", 0.8847, 0.8581, 0.4513], ["O", 0.8579, 0.9848, 0.8564], ["O", 0.4425, 0.5601, 0.7329], ["La", 0.827, 0.2897, 0.7456], ["O", 0.2204, 0.0068, 0.9531], ["O", 0.7112, 0.2038, 0.7942], ["Hf", 0.1963, 0.0444, 0.8954], ["O", 0.9681, 0.2865, 0.6893], ["La", 0.7355, 0.503, 0.5084], ["O", 0.4116, 0.4499, 0.6359], ["Hf", 0.3233, 0.8904, 0.8193], ["O", 0.8962, 0.0802, 0.9536], ["O", 0.2221, 0.8402, 0.7693], ["La", 0.1101, 0.1775, 0.7187], ["O", 0.7001, 0.0074, 0.5298], ["O", 0.1808, 0.5652, 0.7789], ["O", 0.5048, 0.0905, 0.6586], ["O", 0.2602, 0.1979, 0.4878], ["O", 0.1984, 0.3098, 0.7666], ["Hf", 0.0378, 0.5524, 0.7067], ["O", 0.932, 0.6766, 0.7462], ["O", 0.4089, 0.6772, 0.5677], ["O", 0.4875, 0.9816, 0.4859], ["O", 0.7757, 0.1413, 0.6262], ["O", 0.9783, 0.6176, 0.8238], ["La", 0.3612, 0.0981, 0.606], ["O", 0.6683, 0.4505, 0.6169], ["Hf", 0.2428, 0.3843, 0.6376], ["Hf", 0.5186, 0.5335, 0.5935], ["Hf", 0.3071, 0.4443, 0.7488], ["O", 0.9301, 0.5358, 0.487], ["O", 0.5699, 0.0956, 0.7348], ["Hf", 0.2076, 0.8792, 0.709], ["O", 0.6145, 0.124, 0.4442], ["O", 0.1339, 0.6412, 0.4567], ["La", 0.0638, 0.3815, 0.8149], ["O", 0.73, 0.6877, 0.8094], ["Hf", 0.3402, 0.3123, 0.5297], ["O", 0.9677, 0.455, 0.7529], ["O", 0.4268, 0.3216, 0.7254], ["Hf", 0.7534, 0.8507, 0.835], ["O", 0.288, 0.0403, 0.722], ["Hf", 0.2906, 0.5934, 0.839], ["Hf", 0.1791, 0.3495, 0.9152], ["La", 0.5471, 0.5857, 0.7944], ["O", 0.7314, 0.9373, 0.9397], ["O", 0.875, 0.3395, 0.9742], ["Hf", 0.6939, 0.3088, 0.8442], ["O", 0.3404, 0.9319, 0.882], ["La", 0.2403, 0.752, 0.5992], ["O", 0.9326, 0.799, 0.9588], ["Hf", 0.4161, 0.1522, 0.7093], ["La", 0.7922, 0.6359, 0.6138], ["La", 0.3255, 0.7782, 0.9292], ["La", 0.2677, 0.9861, 0.5001], ["Hf", 0.9196, 0.236, 0.9217], ["O", 0.2765, 0.945, 0.5688], ["O", 0.3763, 0.4699, 0.8068], ["O", 0.6512, 0.6206, 0.5591], ["O", 0.7033, 0.4986, 0.7509], ["La", 0.5315, 0.8336, 0.6566], ["O", 0.1907, 0.4547, 0.6953], ["O", 0.8811, 0.793, 0.576], ["O", 0.53, 0.5864, 0.48], ["O", 0.434, 0.999, 0.7958], ["La", 0.7268, 0.7331, 0.9519], ["O", 0.759, 0.2363, 0.8952], ["Hf", 0.9157, 0.941, 0.9148], ["O", 0.4051, 0.7295, 0.8177], ["O", 0.1916, 0.551, 0.6132], ["O", 0.2529, 0.2122, 0.8911], ["O", 0.0193, 0.1025, 0.8864], ["O", 0.7164, 0.9229, 0.6686], ["O", 0.3755, 0.391, 0.4635], ["O", 0.6984, 0.2874, 0.6885], ["O", 0.0767, 0.8785, 0.8988], ["O", 0.58, 0.6478, 0.6451], ["O", 0.7413, 0.7122, 0.4888], ["O", 0.0824, 0.2555, 0.9573], ["La", 0.8673, 0.9002, 0.7269], ["O", 0.8989, 0.5053, 0.5715], ["Hf", 0.8408, 0.5638, 0.7851], ["O", 0.9936, 0.1699, 0.7872], ["La", 0.8687, 0.3349, 0.6319], ["O", 0.5631, 0.177, 0.8485], ["O", 0.3157, 0.7909, 0.4775], ["O", 0.596, 0.4493, 0.856], ["O", 0.0111, 0.3499, 0.8881], ["O", 0.5895, 0.8722, 0.5923], ["La", 0.5109, 0.4761, 0.9227], ["Hf", 0.5989, 0.1249, 0.5067], ["Hf", 0.6891, 0.1095, 0.6798], ["O", 0.2853, 0.4432, 0.9529], ["O", 0.0601, 0.9662, 0.7019], ["O", 0.5006, 0.2796, 0.9425], ["O", 0.1426, 0.6515, 0.9687], ["O", 0.2814, 0.2181, 0.6659], ["O", 0.2879, 0.2747, 0.5861], ["O", 0.9209, 0.5442, 0.6631], ["Hf", 0.599, 0.0596, 0.7985], ["O", 0.1751, 0.7345, 0.8412], ["O", 0.8344, 0.4035, 0.8177], ["La", 0.5692, 0.7874, 0.5244], ["O", 0.1783, 0.0101, 0.8312], ["La", 0.0256, 0.6768, 0.8896], ["O", 0.1772, 0.4864, 0.8705], ["La", 0.5712, 0.4568, 0.6892], ["La", 0.3142, 0.5941, 0.5045], ["O", 0.7276, 0.9371, 0.7811], ["O", 0.6152, 0.938, 0.8523], ["O", 0.313, 0.8529, 0.6594]]}, "structure_after_r2scan": {"lattice_angstrom": [[11.336, 0.0, 0.0], [0.0, 11.336, 0.0], [0.0, 0.0, 32.579]], "sites_fractional": [["Ga", 0.9888, 0.9728, 0.4385], ["Ga", 0.2731, 0.2739, 0.4364], ["Ga", 0.0195, 0.531, 0.4402], ["Ga", 0.2357, 0.7455, 0.4289], ["Ga", 0.5095, 0.0046, 0.4281], ["Ga", 0.7239, 0.2414, 0.4363], ["Ga", 0.4819, 0.4932, 0.4365], ["Ga", 0.7646, 0.7587, 0.433], ["As", 0.1216, 0.3783, 0.397], ["As", 0.3703, 0.1279, 0.3906], ["As", 0.1238, 0.8824, 0.3885], ["As", 0.3701, 0.6211, 0.3895], ["As", 0.623, 0.3838, 0.3929], ["As", 0.8787, 0.1283, 0.3987], ["As", 0.6235, 0.8649, 0.3903], ["As", 0.8782, 0.6221, 0.3909], ["Ga", 0.9999, 0.2502, 0.3511], ["Ga", 0.2507, 0.0029, 0.3463], ["Ga", 0.9994, 0.7497, 0.3473], ["Ga", 0.2445, 0.4959, 0.3483], ["Ga", 0.5014, 0.2515, 0.3482], ["Ga", 0.7533, 0.0023, 0.3505], ["Ga", 0.4962, 0.7448, 0.3471], ["Ga", 0.7515, 0.5015, 0.3478], ["As", 0.125, 0.125, 0.3045], ["As", 0.375, 0.375, 0.3045], ["As", 0.125, 0.625, 0.3045], ["As", 0.375, 0.875, 0.3045], ["As", 0.625, 0.125, 0.3045], ["As", 0.875, 0.375, 0.3045], ["As", 0.625, 0.625, 0.3045], ["As", 0.875, 0.875, 0.3045], ["Ga", 0.0, 0.0, 0.261], ["Ga", 0.25, 0.25, 0.261], ["Ga", 0.0, 0.5, 0.261], ["Ga", 0.25, 0.75, 0.261], ["Ga", 0.5, 0.0, 0.261], ["Ga", 0.75, 0.25, 0.261], ["Ga", 0.5, 0.5, 0.261], ["Ga", 0.75, 0.75, 0.261], ["As", 0.125, 0.375, 0.2175], ["As", 0.375, 0.125, 0.2175], ["As", 0.125, 0.875, 0.2175], ["As", 0.375, 0.625, 0.2175], ["As", 0.625, 0.375, 0.2175], ["As", 0.875, 0.125, 0.2175], ["As", 0.625, 0.875, 0.2175], ["As", 0.875, 0.625, 0.2175], ["Ga", 0.0, 0.25, 0.174], ["Ga", 0.25, 0.0, 0.174], ["Ga", 0.0, 0.75, 0.174], ["Ga", 0.25, 0.5, 0.174], ["Ga", 0.5, 0.25, 0.174], ["Ga", 0.75, 0.0, 0.174], ["Ga", 0.5, 0.75, 0.174], ["Ga", 0.75, 0.5, 0.174], ["As", 0.125, 0.125, 0.1305], ["As", 0.375, 0.375, 0.1305], ["As", 0.125, 0.625, 0.1305], ["As", 0.375, 0.875, 0.1305], ["As", 0.625, 0.125, 0.1305], ["As", 0.875, 0.375, 0.1305], ["As", 0.625, 0.625, 0.1305], ["As", 0.875, 0.875, 0.1305], ["Ga", 0.9994, 0.9993, 0.0874], ["Ga", 0.2517, 0.2518, 0.0862], ["Ga", 0.9967, 0.5032, 0.0879], ["Ga", 0.2489, 0.7495, 0.0875], ["Ga", 0.5033, 0.0001, 0.085], ["Ga", 0.7516, 0.2471, 0.087], ["Ga", 0.5006, 0.498, 0.0863], ["Ga", 0.7532, 0.7461, 0.085], ["As", 0.129, 0.3907, 0.0451], ["As", 0.3794, 0.1331, 0.0416], ["As", 0.1244, 0.8746, 0.0443], ["As", 0.3689, 0.6202, 0.0434], ["As", 0.626, 0.3708, 0.0426], ["As", 0.8777, 0.1233, 0.044], ["As", 0.6418, 0.8799, 0.0407], ["As", 0.8759, 0.6141, 0.0384], ["Ga", 0.9942, 0.2716, 0.007], ["Ga", 0.2687, 0.9865, 0.0044], ["Ga", 0.0201, 0.7374, 0.9992], ["Ga", 0.2226, 0.5282, 0.9954], ["Ga", 0.5234, 0.2356, 0.9958], ["Ga", 0.7536, 0.0286, 0.9886], ["Ga", 0.4853, 0.7664, 0.0081], ["Ga", 0.7671, 0.4562, 0.9946], ["O", 0.366, 0.6138, 0.8905], ["O", 0.1861, 0.4267, 0.5253], ["O", 0.8267, 0.7729, 0.8863], ["O", 0.6964, 0.2796, 0.4923], ["La", 0.7689, 0.9632, 0.5914], ["O", 0.1157, 0.6642, 0.5446], ["Hf", 0.0622, 0.4929, 0.5638], ["O", 0.0586, 0.358, 0.6053], ["O", 0.0645, 0.948, 0.488], ["O", 0.6235, 0.1181, 0.9788], ["Hf", 0.0707, 0.7229, 0.7816], ["O", 0.8094, 0.0918, 0.7168], ["La", 0.9588, 0.7586, 0.5092], ["O", 0.44, 0.4377, 0.544], ["O", 0.9672, 0.8804, 0.7913], ["O", 0.5106, 0.7041, 0.9548], ["O", 0.4481, 0.169, 0.5408], ["O", 0.3813, 0.8768, 0.9878], ["La", 0.5633, 0.0806, 0.9087], ["Hf", 0.9944, 0.0338, 0.8228], ["O", 0.1074, 0.7161, 0.7098], ["O", 0.6974, 0.5248, 0.9501], ["O", 0.8772, 0.8627, 0.4496], ["O", 0.8479, 0.9831, 0.8557], ["O", 0.4285, 0.5588, 0.7326], ["La", 0.8107, 0.2914, 0.7447], ["O", 0.2159, 0.0082, 0.9526], ["O", 0.6941, 0.2054, 0.7934], ["Hf", 0.1865, 0.0419, 0.8949], ["O", 0.9542, 0.2895, 0.6876], ["La", 0.7378, 0.4979, 0.5086], ["O", 0.3942, 0.4501, 0.6338], ["Hf", 0.3097, 0.8875, 0.8184], ["O", 0.8881, 0.0773, 0.954], ["O", 0.209, 0.8393, 0.768], ["La", 0.096, 0.1801, 0.7175], ["O", 0.6965, 0.0175, 0.5296], ["O", 0.1667, 0.5667, 0.7775], ["O", 0.49, 0.0892, 0.6577], ["O", 0.2521, 0.1946, 0.4854], ["O", 0.1829, 0.3116, 0.7654], ["Hf", 0.0219, 0.5536, 0.7053], ["O", 0.9164, 0.6781, 0.7454], ["O", 0.3984, 0.6742, 0.5675], ["O", 0.4843, 0.9818, 0.4844], ["O", 0.7617, 0.141, 0.6258], ["O", 0.9648, 0.6165, 0.8229], ["La", 0.3443, 0.0985, 0.6059], ["O", 0.6535, 0.4465, 0.6154], ["Hf", 0.2245, 0.385, 0.6354], ["Hf", 0.5058, 0.5294, 0.592], ["Hf", 0.2915, 0.4456, 0.7476], ["O", 0.939, 0.526, 0.4892], ["O", 0.5543, 0.0972, 0.7344], ["Hf", 0.1935, 0.8799, 0.708], ["O", 0.6133, 0.1233, 0.4432], ["O", 0.1317, 0.6422, 0.455], ["La", 0.0484, 0.3837, 0.8141], ["O", 0.7145, 0.6868, 0.8093], ["Hf", 0.3284, 0.3092, 0.5285], ["O", 0.9517, 0.4565, 0.7517], ["O", 0.4094, 0.3217, 0.7235], ["Hf", 0.7425, 0.8507, 0.8339], ["O", 0.2735, 0.0402, 0.7214], ["Hf", 0.2767, 0.5934, 0.838], ["Hf", 0.169, 0.3475, 0.9142], ["La", 0.5331, 0.5805, 0.7946], ["O", 0.7224, 0.9363, 0.939], ["O", 0.8686, 0.3398, 0.9746], ["Hf", 0.6819, 0.3064, 0.8443], ["O", 0.33, 0.9287, 0.8813], ["La", 0.228, 0.7474, 0.5991], ["O", 0.9224, 0.7965, 0.9589], ["Hf", 0.4013, 0.1515, 0.7085], ["La", 0.7763, 0.6379, 0.6123], ["La", 0.3129, 0.7777, 0.9296], ["La", 0.2634, 0.9839, 0.5001], ["Hf", 0.91, 0.2335, 0.922], ["O", 0.2653, 0.9425, 0.5688], ["O", 0.3593, 0.4675, 0.8061], ["O", 0.6403, 0.6142, 0.5569], ["O", 0.6885, 0.5002, 0.7498], ["La", 0.5182, 0.8329, 0.6525], ["O", 0.175, 0.4564, 0.6935], ["O", 0.8746, 0.7925, 0.5744], ["O", 0.5208, 0.5895, 0.4792], ["O", 0.422, 0.9944, 0.795], ["La", 0.7184, 0.7305, 0.95], ["O", 0.7523, 0.2355, 0.8946], ["Hf", 0.9067, 0.939, 0.9142], ["O", 0.3909, 0.7266, 0.8158], ["O", 0.1735, 0.5478, 0.6099], ["O", 0.2419, 0.2105, 0.89], ["O", 0.0091, 0.0975, 0.8868], ["O", 0.7033, 0.9219, 0.6676], ["O", 0.3709, 0.3886, 0.462], ["O", 0.683, 0.2872, 0.6873], ["O", 0.0698, 0.8755, 0.9002], ["O", 0.567, 0.6445, 0.6438], ["O", 0.7409, 0.707, 0.4866], ["O", 0.0746, 0.2562, 0.9569], ["La", 0.855, 0.9016, 0.7254], ["O", 0.8801, 0.5031, 0.5695], ["Hf", 0.8259, 0.565, 0.7843], ["O", 0.9803, 0.1713, 0.787], ["La", 0.852, 0.3351, 0.6305], ["O", 0.5523, 0.173, 0.849], ["O", 0.3142, 0.7912, 0.4768], ["O", 0.5818, 0.4454, 0.8559], ["O", 0.002, 0.3422, 0.8866], ["O", 0.5902, 0.8612, 0.589], ["La", 0.4991, 0.4766, 0.9227], ["Hf", 0.5902, 0.1266, 0.506], ["Hf", 0.6741, 0.1096, 0.6791], ["O", 0.2762, 0.4421, 0.9517], ["O", 0.0462, 0.967, 0.7004], ["O", 0.4916, 0.2815, 0.9432], ["O", 0.1356, 0.651, 0.9685], ["O", 0.2634, 0.2182, 0.6647], ["O", 0.2727, 0.2739, 0.5845], ["O", 0.9053, 0.5474, 0.6617], ["Hf", 0.5858, 0.0585, 0.7976], ["O", 0.162, 0.7353, 0.8399], ["O", 0.8191, 0.4041, 0.817], ["La", 0.5632, 0.7787, 0.5208], ["O", 0.1658, 0.0072, 0.8309], ["La", 0.0162, 0.6744, 0.889], ["O", 0.1625, 0.4888, 0.8706], ["La", 0.5549, 0.4563, 0.6882], ["La", 0.3047, 0.5917, 0.5047], ["O", 0.7137, 0.9369, 0.7802], ["O", 0.6046, 0.9352, 0.8522], ["O", 0.3001, 0.8526, 0.6586]]}, "definitions": "The barrier for holes is the channel's valence edge less the insulator's, and that for electrons is the insulator's conduction edge less the channel's. By our own rule, the glass's valence edge passes over one filled level for every 20 anions, which in oxides usually puts it 0.2 to 0.7 eV under the highest, and with nitrogen can put it further. Its conduction edge passes over up to as many empty levels that are spread over fewer than ten atoms.", "run_times": ["r²SCAN and HSE06 on the channel's crystal in our DFT code (8 atoms): 46 s on 16 vCPUs (Intel Xeon).", "melt, quench and vibrations of the glass with PET-MAD, 6 runs (99 atoms): 818 to 2,254 s each on 4 vCPUs (AMD EPYC, Intel Xeon).", "r²SCAN relaxation of the glass in our DFT code, 6 runs (99 atoms): 129 to 934 s each on 16 vCPUs (AMD EPYC, Intel Xeon).", "levels of the glass in our DFT code, once with HSE06 and twice with dielectric-dependent PBE0, 6 runs (99 atoms): 466 to 1,230 s each on 16 vCPUs (AMD EPYC, Intel Xeon).", "melt and quench of the insulator on the channel with PET-MAD, 10 runs (221 atoms): 683 to 1,491 s each on 16 vCPUs (AMD EPYC, Intel Xeon).", "r²SCAN relaxation of the stack in our DFT code, 10 runs (221 atoms): 325 to 814 s each on 16 vCPUs (AMD EPYC, Intel Xeon)."]}